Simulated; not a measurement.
{"formula": "YbC6", "space_group": "P6_3/mmc", "property": "plasma frequency and Fermi velocity", "method": {"name": "r²SCAN", "program": "The DFT code and BoltzTraP2 26.3.1", "known_error": "In our tests on 28 metals, its plasma frequencies missed the measured ones by 13% in the median and were mostly too high, most of all in the magnets Fe and FeSn, at 1.7 and 2.6 times the measured."}, "notes": ["BoltzTraP2 interpolated the bands from 135 irreducible k-points. The sums over the Fermi surface are at 300 K, without spin–orbit coupling. The plasma frequency is Drude's, unscreened. All electrons are taken to have one mean free path λ, which isn't calculated. Correlations that make electrons heavier are left out.", "The remaining notes are on the crystal's structure and ground state.", "r²SCAN binds trivalent Yb too weakly, by about 0.6 eV for each Yb atom beyond its usual error, and divalent YbCl₂ by 0.4, in our tests against measurement. It also puts Yb's filled 4f levels too high, which narrows the gap of a compound of divalent Yb or closes it."], "structure": {"cell": {"a": 4.327, "c": 8.802}, "sites": [["Yb", "2c", "1/3", "2/3", 0.25], ["C", "12i", 0.3334, 0, 0]], "relaxed_in": "r²SCAN", "starting_structure": "a calculated one from the Materials Project"}, "values": {"plasma_frequency_eV": 5.33, "rms_fermi_velocity_1e5_m_per_s": 6.66, "resistivity_times_mean_free_path_1e-16_ohm_m2": 11.9, "lowest_plasma_frequency_eV": 3.98, "highest_plasma_frequency_eV": 5.89, "resistivity_times_mean_free_path_along_best_axis_1e-16_ohm_m2": 9.81, "resistivity_times_mean_free_path_along_worst_axis_1e-16_ohm_m2": 20.5}, "ground_state": {"method": "r²SCAN", "program": "dft", "energy_above_hull_meV_per_atom": 61, "magnetic_order": "none"}, "notes_on_the_results": {"notes": ["The plasma frequency is 5.89 eV in the ab plane and 3.98 along c, with a root mean square of 5.33. On their own k-mesh, these sums have 0.25 states per eV and atom at the Fermi level.", "The resistivity times λ is 9.81 × 10⁻¹⁶ Ω m² in the ab plane and 20.5 along c, with a harmonic mean of 11.9."]}, "run_times": {"this_property": ["r²SCAN single point with band energies (14 atoms, 405 k-points, bands at 64 k-points): 16 s on 4 vCPUs (AMD EPYC).", "r²SCAN single point with band energies, 2 runs (14 atoms, 405 k-points): 8 s (bands at 135 k-points) and 12 s (bands at 320 k-points) on 16 vCPUs (AMD EPYC).", "BoltzTraP2, band interpolation and Boltzmann transport, 2 runs (14 atoms, 6 bands): 5 s (64 irreducible k-points) and 5 s (135 irreducible k-points) on 4 vCPUs (AMD EPYC).", "Together these used 7.1 vCPU-minutes."]}}